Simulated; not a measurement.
{"formula": "MgPd3", "space_group": "I4/mmm", "property": "electric field gradients and quadrupole couplings", "method": {"name": "r²SCAN", "program": "our DFT code", "known_error": "In our tests on 74 crystals, 83 quadrupole couplings of various elements lay typically 10% from the measured ones, and within 25% four times in five, though small ones can be far off."}, "notes": ["The gradients are for atoms at rest. Vzz is the tensor's principal value of largest size. A coupling is the size of eQVzz/h, for the isotope's tabulated quadrupole moment Q (Stone, IAEA, INDC(NDS)-0833, 2021). A site's number counts its element's sites in the structure's order.", "The remaining notes are on the crystal's structure and ground state.", "A crystal with this formula and space group has been made, but this one began from another, predicted structure, and needn't have the same arrangement of atoms."], "caution": "Some of these results are doubtful; see the notes after them.", "structure": {"cell": {"a": 3.963, "c": 7.764}, "sites": [["Mg", "2a", 0, 0, 0], ["Pd", "2b", 0, 0, 0.5], ["Pd", "4d", 0, 0.5, 0.25]], "relaxed_in": "r²SCAN", "starting_structure": "a calculated one from the Alexandria database"}, "values": {"sites": {"Mg": {"Vzz_1e21_V_per_m2": -0.06, "asymmetry": 0.0, "Vzz_axis": "along c", "isotope": "25Mg", "quadrupole_coupling_size_MHz": 0.289, "highest_NQR_line_MHz": 0.087}, "Pd1": {"Vzz_1e21_V_per_m2": -4.15, "asymmetry": 0.0, "isotope": "105Pd", "quadrupole_coupling_size_MHz": 66.3, "highest_NQR_line_MHz": 19.9}, "Pd2": {"Vzz_1e21_V_per_m2": 1.31, "asymmetry": 0.0, "isotope": "105Pd", "quadrupole_coupling_size_MHz": 20.9, "highest_NQR_line_MHz": 6.28}}}, "ground_state": {"method": "r²SCAN", "program": "our DFT code", "energy_above_hull_meV_per_atom": 9, "magnetic_order": "none"}, "notes_on_the_results": {"notes": ["The gradient at Pd1 and Pd2 is what is left of large parts that cancel. In our repeats of gradients over 0.3 × 10²¹ V/m² that passed our other checks, our DFT code's and VASP's sizes differed by over a quarter at 3 of 36 sites of Pd and 12 of 55 of Pt.", "At Pd1 and Pd2, a coarser mesh of k-points may change the gradient by up to a quarter, or by 0.04 × 10²¹ V/m² where it is small.", "The remaining notes are on the crystal's structure and ground state.", "The crystal lies 9 meV per atom above another structure of this formula, one from the Materials Project in space group I4/mmm too but with its atoms arranged differently."]}, "run_times": {"this_property": ["Our DFT code, r²SCAN single point with electric field gradients (4 atoms, 16,000 k-points): 15 s on 16 vCPUs (AMD EPYC).", "Our DFT code, r²SCAN single point with electric field gradients (4 atoms, 6,615 k-points): 19 s on 4 vCPUs (AMD EPYC).", "Together these used 5.3 vCPU-minutes."]}}